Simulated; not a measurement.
{"formula": "ZnRh2O4", "space_group": "Fd-3m", "property": "point defect", "of": {"defect": "Zn vacancy"}, "method": {"name": "HSE06 supercell at one k-point, with the atoms held where r²SCAN left them after a search in PBEsol, and corrected for its size", "program": "VASP 6.6.1, with our DFT code for the band gap and the permittivities, and pydefect 0.10.1 for the correction"}, "notes": ["At a charge of 0 or above, the vacancy's holes can bond the anions around it in many ways. So further starting structures brought those anions together, or moved one towards the empty site. The most promising new structures, if any, were also relaxed in r²SCAN, and count where it finds them clearly lower. A still lower one isn't ruled out. This method has missed carriers that trap themselves on low-spin Co in its oxides, so it may miss one on Rh here, and a level near a band edge may in truth be deeper.", "Each charge's spin was chosen at a k-point that splits degenerate levels, and in PBEsol unless another came close there, so a higher one may be the true one.", "In such a compound of Rh, HSE06's gap may be too wide as well as too narrow, and the levels' depths err with it.", "The remaining notes are on the crystal's structure and ground state.", "The gap of an oxide of Zn, Cd, In or tetravalent Sn in r²SCAN is often half the real one."], "caution": "Some of these results are doubtful; see the notes after them.", "structure": {"origin_choice": 2, "cell": {"a": 8.521}, "sites": [["Zn", "8a", 0.125, 0.125, 0.125], ["Rh", "16d", 0.5, 0.5, 0.5], ["O", "32e", 0.2599, 0.2599, 0.2599]], "relaxed_in": "r²SCAN", "starting_structure": "a measured one from the Crystallography Open Database"}, "values": {"host_band_gap_eV": 2.9, "stable_charges": null, "transition_levels": [{"charges": "0/-2", "above_valence_band_eV": null, "below_conduction_band_eV": null}]}, "ground_state": {"method": "r²SCAN", "program": "our DFT code", "energy_above_hull_meV_per_atom": 0, "magnetic_order": "none"}, "notes_on_the_results": {"notes": ["Charges from +2 to −2 were calculated, in a supercell of 84 atoms whose images lie 10.4 Å apart. There, at one mean-value k-point, away from Γ, VASP relaxed 25 defect structures with PBEsol, and then, with r²SCAN, the best at each charge that the defect held. A relaxation stops, often at its first step in the second functional, once it is predicted to gain under 4 meV more in the first or 8 meV in the second, and that gain is counted. One that runs out of steps may have up to 50 meV left. The size correction (after Kumagai and Oba) uses a static permittivity of 11.0.", "VASP then ran HSE06 on four of the defect's structures and on the perfect cell, with the atoms held. Those are the states that were stable in r²SCAN or might become so, and the hybrid hasn't tested any other charge. The valence-band top is the perfect cell's highest level, moved by r²SCAN's step from its k-point to the true top, and the gap of 2.9 eV is HSE06's by our DFT code.", "A carrier that is widely spread in r²SCAN isn't shown to be localised in the hybrid. In so small a cell its exchange with itself and the size correction then make its level too deep, so that isn't settled.", "A charge of +1 or +2 isn't counted, since its last carriers may belong to the host, and stay near the defect only in so small a cell. But it may be a real state of the defect.", "As the Fermi level rises through the gap, the defect's charge seems to go from +2 to +1, then 0, then −2. (+2/+1) isn't settled, and came out 0.38 eV above the valence-band top and 2.52 eV below the conduction-band bottom. (+1/0) isn't settled, and came out 0.57 eV above the valence-band top and 2.33 eV below the conduction-band bottom. (0/−2) isn't settled: at a charge of −1, the search for a trapped hole found only one that has at most a quarter of its orbital on any one atom, and whose depth this method can't give. Such a carrier can still be a small polaron that one atom shares with its neighbours. By r²SCAN or r²SCAN+rVV10, with the self-interaction taken out, most that we examined had over two thirds of their orbital on seven atoms. Whatever that state's energy, the charges 0 and −2 cross 0.75 eV above the valence-band top and 2.15 eV below the conduction-band bottom. The charge of 0 may not be stable at all, since the state at a charge of −1 may lie lower.", "Counting from the valence-band top, the study from r²SCAN's energies, in the same gap, has (+2/−2) unsettled at 0.40 eV. Not all of that study's levels are settled.", "At a charge of −2, its 4 nearest O (at first 1.99 Å away) move about 0.1 Å outwards. At a charge of 0, with two unpaired electrons and 64% of the atoms' spin on two O and six Rh, its 4 nearest O (at first 1.99 Å away) move about 0.15 Å outwards. At a charge of +1, with three unpaired electrons, its 4 nearest O (at first 1.99 Å away) move about 0.2 Å outwards. At a charge of +2, with four unpaired electrons, its 4 nearest O (at first 1.99 Å away) move about 0.2 Å outwards.", "The study in r²SCAN has these doubts, which the hybrid hasn't tested. With the Fermi level at the valence-band top, Rh on Zn's site and a distant vacancy of Rh together cost 2.4 eV less, so there this vacancy may turn into such a pair."], "on_the_method": {"known_error": "This sort of defect wasn't checked systematically, but donors' levels deeper than 0.1 eV were 0.3 eV from measured ones on average, and anion vacancies' 0.5 eV."}}, "run_times": {"this_property": ["Our DFT code, r²SCAN single point (14 atoms, 4×4×4 k-mesh): 4 s on 4 vCPUs (AMD EPYC 9R14).", "Our DFT code, HSE06 single point with band energies (14 atoms, 5×5×5 k-mesh, bands at 3 k-points): 57 s on 16 vCPUs (AMD EPYC).", "Our DFT code, r²SCAN single point with band energies (14 atoms, 5×5×5 k-mesh, bands at 4 k-points): 7 s on 4 vCPUs (AMD EPYC).", "Our DFT code, r²SCAN DFPT Γ-point phonons, permittivity and Born charges with their ground state (14 atoms, 5×5×5 k-mesh, further k-points of its own for the field's response): 37 s on 16 vCPUs (AMD EPYC).", "pydefect, finite-size charge corrections, 32 runs: 2 to 5 s each on 4 vCPUs, summing to 89 s.", "Its runs, timed or not, include those on the perfect crystal, and the semilocal search for the defect's structures."]}}